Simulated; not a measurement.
{"step": "SiClI* → SiI* + Cl*", "face": "Mo₅Si₃(110)", "about": "Part of a network of reactions for the thermal atomic layer deposition of Mo5Si3 on itself. The slab was cut from the crystal at rev-vdW-DF2's lattice (a = 9.661, c = 4.905 Å), and is 6.8 Å thick, with its lowest 39% of atoms held and Si outermost. In rev-vdW-DF2 it had the lowest surface energy of 18 endings of 3 low-index faces that aren't polar, each in its smallest cell, at chemical potentials midway between those of the film's equilibria with its two neighbouring solids. In rev-vdW-DF2's tests of this slab with Cl, CO and an adatom, a finer k-mesh than the energies' moved an energy of adsorption by up to 0.01 eV (0.7%), a wider cell (where the site was the same) by 0.010 eV (0.5%), and more held layers by 0.11 eV (5.8%), where the percentages are of those energies' mean size.", "method": "Plane-wave PAW DFT in our DFT code. rev-vdW-DF2 made the structures and vibrations, from starts that learned potentials proposed, and r²SCAN+rVV10, optB88-vdW and RPBE are single points on those structures. optB88-vdW is close kin to rev-vdW-DF2, so their agreement shows little, and RPBE has no dispersion, so it binds large fragments too weakly. A star marks what is adsorbed. Each fragment is alone in its cell on a clean face, where a film that grows is crowded and rough. Energies are electronic, with no zero-point energy unless they say so. The slab is Mo30Si24, with its lowest 21 atoms held, in a cell of 1.01 nm² by 22.5 Å, with a dipole correction. Its k-mesh is 2×2 shifted for structures and 3×3 for energies, which are extrapolated from a Gaussian smearing of 0.2 eV. Each energy had a search for lower electronic states. rev-vdW-DF2's also tested for a magnet, and the other methods have spin only where it found one. Wavenumbers are with the slab held still, so by the reduced mass the stretch of a bond to one of its atoms is too low, by up to about half where that atom is much the lighter. Reactants and products are each at their lowest found, and apart, from runs that aren't among those timed here. Atoms count as bonded within 1.22 times the sum of their covalent radii plus 0.1 Å, and hollows of different stacking aren't told apart.", "search": "The learned potential PET-MAD began 18 scans and 40 guesses with the bonds half made, and refined the lowest, which it also tried at 24 other places. Another learned potential climbed from 32 copies of the lowest tops. DFT tried 3 of the lowest paths, and a lower one may exist. Moves between sites and conformers are taken to be faster than the step. One calculator jumped between all these structures, which is the likely cause of any warning on its trajectory's energy.", "known_errors": ["Against 15 barriers of small molecules on Ru, Rh, Ir and NiAl, derived from measurements (three are those of functionals that match molecular beams, one of them RPBE), the mean absolute error was 0.41 eV (46% of the mean size) in rev-vdW-DF2, 0.50 (55%) in r²SCAN+rVV10, 0.35 (39%) in optB88-vdW and 0.16 (18%) in RPBE. On average rev-vdW-DF2 put the 7 from the gas 0.56 eV (77%) too low, the 5 splittings on the surface 0.29 eV (31%) too low and the 3 recombinations 0.28 eV (22%) too high. In rev-vdW-DF2, 29 differences between them of over 0.2 eV (0.87 on average) were 58% off, and 86% had the right sign. So rev-vdW-DF2 missed our pass mark (0.2 eV and 25%, with differences under 50% off and 85% right in sign). RPBE met it. Trends between faces are barely tested. No measured case had a halogen, a precursor or a large ligand, or was on Mo or a silicide.", "A random 162 steps were searched again on PET-MAD alone, about three times as hard and from another seed. In rev-vdW-DF2 its top was over 0.1 eV lower (about 14% of a typical barrier) in 24, and that much higher in 11. Only 10 of the lower ones were converged saddles that lead to the products, and those were at most 0.5 eV lower.", "As a test of the program alone, VASP made r²SCAN+rVV10 single points on the same structures for 1099 steps of smaller fragments without spin. Its barriers differed from our DFT code's by a mean 0.004 eV (0.6% of their mean size), and by at most 0.03."], "outcome": "The top is a saddle that was converged on DFT's forces, with a negative curvature along its mode. DFT relaxations from its two sides gave the structures before and after it. Those could stop at 0.05 eV/Å, so either may be a shelf and no true minimum.", "top_above_the_reactants_eV": {"rev-vdW-DF2": 0.75, "r²SCAN+rVV10": 0.84, "optB88-vdW": 0.77, "RPBE": 0.82, "range": "0.09 eV, 11% of their mean size (0.09 eV without RPBE)"}, "reaction_energy_eV": {"rev-vdW-DF2": -0.37, "r²SCAN+rVV10": -0.42, "optB88-vdW": -0.34, "RPBE": -0.29, "range": "0.13 eV, 37% of their mean size (0.08 eV without RPBE)", "signs": "agree"}, "rates": {"about": "By transition-state theory, at kT/h over the highest in free energy of the top and the two sides, with no tunnelling, diffusion or count of equivalent paths. Where two fragments meet, a constant is per site, and is to be multiplied by both coverages. The adsorbate's atoms vibrate harmonically on a rigid slab, with imaginary modes and those under 50 cm⁻¹ raised to that, which understates the entropy of what is loosely bound.", "°C": [200, 300, 400], "forward": {"rev-vdW-DF2_zero_point_change_to_the_top_eV": -0.01, "rev-vdW-DF2_prefactor_over_the_top_at_300_°C_per_s": "2.6e+12", "log10_rate_constant_per_s": {"rev-vdW-DF2": [4.6, 6.0, 6.9], "r²SCAN+rVV10": [3.5, 5.1, 6.2], "optB88-vdW": [4.4, 5.8, 6.8], "RPBE": [3.8, 5.3, 6.4], "range": [1.1, 0.9, 0.7], "range_without_RPBE": [1.1, 0.9, 0.7]}}, "backward": {"rev-vdW-DF2_zero_point_change_to_the_top_eV": -0.01, "rev-vdW-DF2_prefactor_over_the_top_at_300_°C_per_s": "5.7e+12", "log10_rate_constant_per_s": {"rev-vdW-DF2": [1.0, 3.0, 4.5], "r²SCAN+rVV10": [-0.5, 1.8, 3.5], "optB88-vdW": [1.1, 3.1, 4.6], "RPBE": [1.1, 3.1, 4.6], "range": [1.6, 1.3, 1.1], "range_without_RPBE": [1.6, 1.3, 1.1]}}}, "in_rev-vdW-DF2": {"apart": {"SiClI*": "Si to 2 Mo", "Cl*": "Cl to 2 Mo", "SiI*": "Si to 2 Mo and 1 Si"}, "along_the_path": {"before": {"eV_against_the_top_on_the_structures_mesh": -0.71, "parting_Cl1–Si2_Å": 2.1, "bonded": "Si to 2 Mo"}, "top": {"eV_against_the_top_on_the_structures_mesh": 0.0, "parting_Cl1–Si2_Å": 3.01, "bonded": "Cl to 1 Si; Si to 2 Mo and 1 Si"}, "after": {"eV_against_the_top_on_the_structures_mesh": -1.11, "parting_Cl1–Si2_Å": 5.59, "bonded": "Cl to 2 Mo; Si to 2 Mo and 1 Si"}}, "at_the_top": {"bonds_to_the_slab_Å": {"Cl1–Si(s)": [2.25], "Si2–Mo(s)": [2.41, 2.41], "Si2–Si(s)": [2.9]}, "own_bonds_Å": {"Si2–I3": 2.45}, "bader_charge_e": -0.68, "bader_charges_e": {"Cl1": -0.71, "Si2": 0.47, "I3": -0.44}, "work_function_eV": {"clean": 4.92, "with_it": 4.99}, "d_band_centre_of_the_bonded_atoms_when_clean_eV": -0.32, "largest_move_of_a_slab_atom_Å": 0.15, "wavenumbers_cm-1": "79i 19 27 89 92 125 224 262 471", "structure_Å": "Cl1 0.00 0.00 1.45; Si2 -2.18 2.03 1.01; I3 -2.85 2.64 3.28; Si(s) -0.13 0.12 -0.79; Si(s) -3.78 3.51 -0.92; Mo(s) -0.99 2.89 -0.90; Mo(s) -2.95 0.77 -0.90"}}, "run_times": ["a search for a fragment's poses with the learned potential PET-MAD (57 atoms): 302 s on 16 vCPUs (AMD EPYC).", "a search for a step's saddles with the learned potential PET-MAD (57 atoms): 318 s on 16 vCPUs (Intel Xeon).", "rev-vdW-DF2 search for a saddle and its ends in our DFT code, with the learned potential PET-MAD choosing the steps, 2 runs (57 atoms): 769 to 812 s each on 16 vCPUs (Intel Xeon).", "rev-vdW-DF2 relaxation of a slab in our DFT code (54 atoms): 20 s on 16 vCPUs (AMD EPYC).", "rev-vdW-DF2 single point on a slab in our DFT code, with a search for lower electronic states, 3 runs (54 to 57 atoms): 14 to 173 s each on 16 vCPUs (AMD EPYC, Intel Xeon).", "r²SCAN+rVV10 single point on a slab in our DFT code, with a search for lower electronic states, 2 runs (54 to 57 atoms): 77 to 105 s each on 16 vCPUs (AMD EPYC, Intel Xeon).", "optB88-vdW single point on a slab in our DFT code, with a search for lower electronic states, 2 runs (54 to 57 atoms): 19 to 27 s each on 16 vCPUs (AMD EPYC).", "RPBE single point on a slab in our DFT code, with a search for lower electronic states, 2 runs (54 to 57 atoms): 16 to 17 s each on 16 vCPUs (AMD EPYC).", "searches for saddles and their ends with a learned potential, and not DFT (57 atoms): 17 s on one shared H100.", "rev-vdW-DF2 force constants of an adsorbate by finite differences in our DFT code (57 atoms): 540 s on 16 vCPUs (Intel Xeon)."]}